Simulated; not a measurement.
{"material": "amorphous Si₄O₅N₂", "defect": "interstitial Co", "method": "These results are calculated by density functional theory, in the hybrid HSE06 unless a key names another functional. The film is modelled by 6 periodic cells, with no surface, which were chosen from 32 for a low energy, a wide gap and few dangling bonds. First learned NEP potentials quenched them from the melt at about 4 K/ps and a chosen density, with springs against gas molecules, and the learned PET-MAD-S 1.6 annealed those. r²SCAN then aged each by keeping whichever of over 100 local disturbances lowered it, and r²SCAN+rVV10 relaxed it to zero stress. Plain r²SCAN then relaxed its atoms once more. Each site is a random hollow of a cell. The film only relaxes about the defect, and isn't melted or annealed with it, so an impurity that was there during growth may be bonded otherwise. The search can move the defect by a bond or more, and to another place at each charge. Our plane-wave PAW DFT code relaxed each charge at fixed volume and spin, first in r²SCAN (500 eV) from distorted starts and from the neighbouring charges' structures, and then in HSE06 (450 eV) from the best of those, at the k-point (¼, ¼, ¼), with Γ too for the band edges. Spin–orbit coupling and zero-point motion are left out. Charged cells have Kumagai and Oba's correction, and vertical levels that of Gake et al., both in our own code, with the film's dielectric constants from perturbation theory in r²SCAN, at Γ in one to three of its cells.", "known_error": "In our tests, mostly on vacancies, H and main-group guests in oxides and nitrides, a site's thermodynamic level in HSE06 moved by 0.05 eV in VASP at the same structures (root mean square), by 0.2 in a cell four times as large, and by 0.2 with 60% more starts, which moved a mean of six sites by 0.1. Most hardly moved, and a few by 1 eV or more. Those starts moved HSE06's vertical levels by 0.4 eV, and formation energies in both HSE06 and r²SCAN by 0.2, apart from two sites in Si₃N₄. Where we compared them, HSE06's gaps of such cells lay from about 1.5 eV under measured ones (SiO₂ and AlN) to about 1 over (Nb₂O₅), so whether a level near an edge is in a real film's gap isn't settled.", "check_against_measurements": "We found no measured level of an identified defect in an amorphous nitride. In HSE06, eleven vertical levels in amorphous oxides were 0.9 eV from measured absorption, photoemission and detrapping energies (root mean square), which misses our bar of 0.6, though an absorption also has the attraction that these leave out. The error in a change was 1.2 eV, against 2.1 for predicting none. HSE06's thermodynamic levels in two silicate glasses failed against redox potentials in melts: under 80% of pairs were in order, and changes were worse than predicting none. A melt compensates each charge and these cells don't, and the errors follow the defect's charge, by about 1 eV for each unit.", "warnings": ["Some of these results are doubtful; see the notes after them."], "definitions": "A level is the Fermi level at which two relaxed charges are equal in energy, whatever barrier lies between them. A vertical level keeps the atoms of its first charge, and has no attraction between electron and hole. Each method's edges are its own highest filled and lowest empty levels of the same cell with nothing added. They can be tail states, and they and the film's own traps can lie on the miscoordinated atoms that a fast quench leaves. U is the level at which a charge gains an electron less that at which it loses one. It is given only at sites where every carrier is on or beside the defect, and the spin on the Co changes in both steps with no bond between anions made or broken, so its mean needn't be the difference of the mean levels. A carrier counts as spread if under about half of it lies in a sphere of 15 atoms' volume. So small a cell can't hold a shallow, hydrogen-like state. A state with no unpaired electron is spin-restricted. Each method has its own state of each charge, which is the lowest that it found, except that one with a spread carrier has to be 0.7 eV lower to count, and one with a carrier trapped elsewhere 0.5 eV. Charges that weren't tried can be lower, as the film itself can trap further carriers. A bond is any contact within 0.45 Å of the covalent radii's sum that no third atom bridges at over 80°. Formation energies have the Fermi level at the method's own valence edge, and exchange atoms with fcc Co. They leave out what the glass itself gained, where undoing the defect shows a gain. If the Co held all the change, its formal valence would be the charge.", "charges_tried": ["+2", "+1", "0"], "charges_left_out_as_too_large_for_the_cell": ["+4", "+3"], "sites": 6, "levels": [{"charges": "+2/+1", "above_valence_edge_in_hse06_ev": {"mean": 1.13, "standard_deviation": 0.33, "sites": 6}, "below_conduction_edge_in_hse06_ev": {"mean": 4.32, "standard_deviation": 0.33, "sites": 6}, "above_valence_edge_by_site_in_hse06_ev": [1.2, 1.16, 0.48, 1.29, 1.28, 1.37], "above_valence_edge_in_r2scan_ev": {"mean": 0.22, "standard_deviation": 0.32, "sites": 6}}, {"charges": "+1/0", "above_valence_edge_in_hse06_ev": {"mean": 3.01, "standard_deviation": 0.98, "sites": 6}, "below_conduction_edge_in_hse06_ev": {"mean": 2.44, "standard_deviation": 0.77, "sites": 6}, "above_valence_edge_by_site_in_hse06_ev": [3.28, 1.91, 2.19, 4.18, 2.44, 4.08], "above_valence_edge_in_r2scan_ev": {"mean": 2.1, "standard_deviation": 0.96, "sites": 6}}], "vertical_levels": [{"from_charge": "+2", "to_charge": "+1", "above_valence_edge_in_hse06_ev": {"mean": 2.14, "standard_deviation": 0.42, "sites": 6}, "below_conduction_edge_in_hse06_ev": {"mean": 3.32, "standard_deviation": 0.38, "sites": 6}, "above_valence_edge_by_site_in_hse06_ev": [2.25, 2.38, 1.3, 2.4, 2.23, 2.28]}, {"from_charge": "+1", "to_charge": "+2", "above_valence_edge_in_hse06_ev": {"mean": 0.03, "standard_deviation": 0.46, "sites": 6}, "below_conduction_edge_in_hse06_ev": {"mean": 5.42, "standard_deviation": 0.41, "sites": 6}, "above_valence_edge_by_site_in_hse06_ev": [0.26, -0.71, -0.37, 0.37, 0.26, 0.39], "notes_on_hse06": ["At 2 of the 6 sites it lies within the valence band."]}, {"from_charge": "+1", "to_charge": "0", "above_valence_edge_in_hse06_ev": {"mean": 4.95, "standard_deviation": 0.38, "sites": 3}, "below_conduction_edge_in_hse06_ev": {"mean": 0.49, "standard_deviation": 0.08, "sites": 3}, "above_valence_edge_by_site_in_hse06_ev": [5.37, 4.87, 4.62, null, null, null], "notes_on_hse06": ["At 3 of the 6 sites there is no value, as a carrier lay away from the defect, the orbital nearest the gap wasn't the defect's, the changed state wasn't found on it, or a calculation failed. The mean leaves such sites out."]}, {"from_charge": "0", "to_charge": "+1", "above_valence_edge_in_hse06_ev": {"mean": 1.34, "standard_deviation": 0.88, "sites": 6}, "below_conduction_edge_in_hse06_ev": {"mean": 4.11, "standard_deviation": 0.76, "sites": 6}, "above_valence_edge_by_site_in_hse06_ev": [1.12, 0.37, 0.53, 2.15, 1.3, 2.58]}], "u_by_charge_in_hse06_ev": {"+1": {"mean": 1.88, "standard_deviation": 0.85, "sites": 6}}, "states_in_hse06": [{"charge": "+2", "sites_by_where_its_carriers_lie": {"on or beside the defect": 6}, "sites_where_it_is_the_lowest_of_the_charges_tried_somewhere_in_the_gap": 6, "sites_by_unpaired_electrons": {"3": 6}, "sites_by_element_with_most_spin": {"Co": 6}, "spin_on_the_added_Co_where_the_state_has_unpaired_electrons": {"mean": 2.78, "standard_deviation": 0.03, "sites": 6}, "bonds_of_the_added_Co": {"O": {"mean_number": 3.5, "mean_length_angstrom": 2.13}, "N": {"mean_number": 0.8, "mean_length_angstrom": 2.13}}, "formation_energy_in_r2scan_ev": {"mean": 0.51, "standard_deviation": 0.48, "sites": 6}}, {"charge": "+1", "sites_by_where_its_carriers_lie": {"on or beside the defect": 6}, "sites_where_it_is_the_lowest_of_the_charges_tried_somewhere_in_the_gap": 6, "sites_by_unpaired_electrons": {"2": 6}, "sites_by_element_with_most_spin": {"Co": 6}, "spin_on_the_added_Co_where_the_state_has_unpaired_electrons": {"mean": 1.97, "standard_deviation": 0.04, "sites": 6}, "bonds_of_the_added_Co": {"O": {"mean_number": 2.2, "mean_length_angstrom": 2.18}, "N": {"mean_number": 1.0, "mean_length_angstrom": 2.07}}, "formation_energy_in_r2scan_ev": {"mean": 0.72, "standard_deviation": 0.24, "sites": 6}}, {"charge": "0", "sites_by_where_its_carriers_lie": {"on or beside the defect": 6}, "sites_where_it_is_the_lowest_of_the_charges_tried_somewhere_in_the_gap": 6, "sites_by_unpaired_electrons": {"3": 3, "1": 3}, "sites_by_element_with_most_spin": {"Co": 6}, "spin_on_the_added_Co_where_the_state_has_unpaired_electrons": {"mean": 2.09, "standard_deviation": 0.67, "sites": 6}, "bonds_of_the_added_Co": {"O": {"mean_number": 1.5, "mean_length_angstrom": 2.16}, "Si": {"mean_number": 1.0, "mean_length_angstrom": 2.32}, "N": {"mean_number": 0.8, "mean_length_angstrom": 1.99}}, "formation_energy_in_r2scan_ev": {"mean": 2.82, "standard_deviation": 0.98, "sites": 6}}], "film": {"cells": 6, "atoms_in_a_cell": {"N": 20, "O": 50, "Si": 40}, "atoms_of_all_its_cells_by_number_of_bonds_in_r2scan": {"N": {"2": 3, "3": 117}, "O": {"2": 298, "3": 2}, "Si": {"3": 1, "4": 239}}, "density_in_r2scan_rvv10_g_per_cm3": 2.5, "static_dielectric_constant_in_r2scan": 4.69, "electronic_dielectric_constant_in_r2scan": 2.55, "gap_in_hse06_ev": 5.45, "gap_in_r2scan_ev": 4.48, "cells_found_to_trap_one_hole_stably_with_nothing_added_in_hse06": "6 of 6", "level_of_that_hole_above_valence_edge_in_hse06_ev": {"mean": 0.21, "standard_deviation": 0.18, "sites": 6}, "cells_found_to_trap_one_electron_stably_with_nothing_added_in_hse06": "6 of 6", "level_of_that_electron_above_valence_edge_in_hse06_ev": {"mean": 4.62, "standard_deviation": 0.86, "sites": 6}}, "notes_on_the_results": {"warnings": ["HSE06 often shares a hole between two O in silica, as at five of our six sites of Al there, where spin resonance finds it on one."]}, "run_times": ["a batch of r²SCAN relaxations in our DFT code, 125 runs (110 to 111 atoms): 12 to 1,221 s each on 16 vCPUs (AMD EPYC).", "a batch of r²SCAN single points in our DFT code, 6 runs (110 atoms): 8 to 16 s each on 16 vCPUs (AMD EPYC).", "a batch of HSE06 relaxations in our DFT code, 34 runs (110 to 111 atoms): 65 to 1,870 s each on 16 vCPUs (AMD EPYC).", "a batch of HSE06 single points in our DFT code, 12 runs (110 to 111 atoms): 26 to 1,201 s each on 16 vCPUs (AMD EPYC)."]}